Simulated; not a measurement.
{"formula": "Nb3TeI7", "space_group": "P6_3mc", "property": "band gap", "method": {"name": "HSE06, without phonons or spin–orbit coupling, but for the values that name the coupling", "program": "dft", "known_error": "We have no test on such crystals, and in our tests on other compounds of early transition metals HSE06 was usually wider than the measured gap, mostly an edge of absorption, by 0.4 to 1.0 eV."}, "notes": ["The change that spin–orbit coupling makes to the gap is from HSE06 made self-consistent with it."], "caution": "The crystal's structure or ground state is in some doubt; see the notes after the results.", "structure": {"cell": {"a": 7.664, "c": 13.939}, "sites": [["Nb", "6c", 0.132, 0.868, 0], ["Te", "2a", 0, 0, 0.1482], ["I", "2b", "1/3", "2/3", 0.8937], ["I", "6c", 0.1691, 0.8309, 0.3685], ["I", "6c", 0.4985, 0.5015, 0.6114]], "relaxed_in": "r²SCAN+rVV10", "starting_structure": "a calculated one from the Materials Project"}, "values": {"band_gap_eV": 1.23, "gap_type": "direct", "valence_top_at": "Γ", "conduction_bottom_at": "Γ", "least_direct_gap_eV": 1.23, "band_gap_with_spin_orbit_eV": 1.12, "least_direct_gap_with_spin_orbit_eV": 1.12}, "ground_state": {"method": "r²SCAN+rVV10", "program": "dft", "energy_above_hull_meV_per_atom": 0, "band_gap_eV": 0.68, "band_gap_with_spin_orbit_eV": 0.61, "magnetic_order": "none"}, "notes_on_the_results": {"notes": ["The coupling changes the ground state's gap by at most a third, and on average narrows its direct gaps by under a third of the least one, so the bands are taken not to be inverted by it.", "The remaining notes are on the crystal's structure and ground state.", "The ground state's band edges weren't searched for again with spin–orbit coupling, so its gap with that may be too wide."]}, "run_times": {"this_property": ["HSE06 single point with band energies, 2 runs (22 atoms): 2.1 min (32 k-points, bands at 2 k-points) and 2.5 min (18 k-points, bands at 3 k-points) on 32 vCPUs (Intel Xeon).", "HSE06+SOC single point (22 atoms, 18 k-points): 5.5 min on 32 vCPUs (Intel Xeon).", "Together these used 5.4 vCPU-hours."]}}